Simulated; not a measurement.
{"what": "The least recoil energy that knocks F off a surface, as in sputtering and in the ion step of plasma atomic layer etching", "surface": "a rearranged form of fluorinated β-Ga₂O₃(010), with terminal F and bridging F", "kick": "It's given to the F atom, along the outward normal.", "series": "Other records change the material, its ending, the modifier, its coverage, the kicked atoms or the angle.", "method": "Born–Oppenheimer molecular dynamics in plane-wave PAW DFT, with r²SCAN in VASP, a cutoff of 400 eV and no dipole correction. It has Γ alone, Gaussian smearing of 0.08 eV, whose free energy it follows, and the PAW files F, Ga_d and O.", "search": "The kicked atoms are given one common velocity, and the rest start still, at 0 K. Velocity Verlet moves them on VASP's forces, with no thermostat and a time step that keeps each move under about 0.1 Å. As bonds stretch, the electrons are solved again from spin-polarised starts, and a lower state is taken. A trial near the threshold then goes back to about where that state became the lower. The energy that it still gains is added to the outward motion of the kicked atoms and their ligands. A trial ends once the leading atom has turned back, or has come clear, with whatever it carries, by 2.5 Å more than the covalent radii's sum and at least 4 Å, or by 0.8 Å less once it's over the whole slab and pulled by under 0.2 eV/Å. One that does neither in 1.6 ps or 700 steps, or that nears the slab's next image, counts as not leaving. One that is clear counts as leaving if it has energy to spare. That is its kinetic energy along the normal, less the binding that remains and the numerical drift of the total energy, of which a hot molecule, or one with atoms that weren't kicked, is charged only its rise's share. The binding comes from the slab and the fragment calculated apart, each neutral and as it stands. Kicks are tried until one that takes it off and one that doesn't lie within 6%. That assumes that a stronger kick never does less, which can fail where the atom runs into others or can take them with it. Where that seemed likely, a weaker kick was tried too.", "limits": "This is one site and one direction, and counts only the first flight. What leaves is taken to be neutral, and the electrons stay in their lowest state that was found. Their total spin is free to change, which a real flight may be too quick for, and would then cost more. There are no vibrations, which would spread the threshold, and no spin–orbit coupling, which would lower it for a heavy open-shell atom. It isn't the ion energy at which sputtering begins, since an ion passes on only part of its energy, and that has to be turned outwards.", "check_against_measurements": "Three thresholds in r²SCAN were checked against electron-beam damage. A threshold's largest part is the energy to free an atom, which was checked by 24 elements' cohesive energies, without zero-point or spin–orbit terms. In r²SCAN those are a mean of 0.36 eV (6%) off, and the differences between elements 0.51 eV (25%), of which 94% have the right sign. The three thresholds meet the marks that were set beforehand, and those differences miss theirs, of 20%. Neither check has a surface of this sort, so it's unchecked.", "slab": "Ga₄₈F₃₂O₅₆, over 137 Å². The slab was cut from the bulk crystal, with 6 planes, of which the lowest 2 are held. Some of the top layer's O were each exchanged for two F, at places that were sought with the learned potential PET-MAD and ranked in r²SCAN+rVV10. Its back has the same ending, which is held too. All that, and any count in its name, describes the surface as it was first made. A further search with nothing added, on learned potentials and then in DFT, found a rearranged form, which is the start here. Its energy against the first, in eV a cell, is -0.71 in r²SCAN+rVV10, -0.22 in RPBE and -0.39 in rev-vdW-DF2. Back bonds broken: 4 Ga–O and 4 Ga–F. New ones: 7 Ga–O and 4 Ga–F. A real surface needn't have this form. Its lattice is r²SCAN+rVV10's, from our DFT code. Its free atoms were relaxed in r²SCAN in VASP, to a largest force of 0.04 eV/Å.", "threshold_in_r²SCAN": {"eV": 6.6, "between_eV": [6.508, 6.866], "found": "where the spare energy vanishes, by interpolation", "the_F_leaves_just_above_it_as": "F", "ratio_to_the_frozen_removal_energy": 1.04}, "the_kicked_atoms": {"about": "In r²SCAN, before the kick. Bonds are judged by distance, up to 1.25 times the covalent radii's sum, but none is counted between a compound's cations, and only one for an H on a non-metal. Bader's charges scatter by about 0.1 e between like atoms.", "kicked_mass_Da": 19.0, "depth_of_the_F_under_the_highest_atom_Å": 0.31, "bonds_to_the_rest_Å": {"F–Ga": [1.88, 1.93]}, "Bader_charges_e": {"the_kicked_F": -0.73, "mean_of_the_atoms_that_hold_it": {"Ga": 2.05}}, "the_slab's_gap_on_these_k_points_eV": 3.38}, "frozen_removal_energy": {"about": "The energy to take the kicked atoms far away with every atom frozen, theirs and the slab's, as single points on the r²SCAN structure. The slab and the free atoms are each neutral, and each the lowest that a few starting spins led to. The other methods start from r²SCAN's electronic states, and only rVV10 has long-range dispersion. Nothing relaxes, so it's more than a desorption energy.", "eV": {"r²SCAN": 6.34, "r²SCAN+rVV10": 6.42, "PBEsol": 6.41, "RPBE": 5.69, "HSE06": 6.15}, "the_methods": "agree that it costs energy", "spread_eV": 0.72, "spread_%_of_r²SCAN's": 11.4, "moments_in_r²SCAN_μB": {"free F": 1, "the slab that is left": 1.0}}, "trials_in_r²SCAN": [{"kick_eV": 6.508, "outcome": "F comes clear, but would fall back", "after_fs": 92, "steps_calculated": 43, "highest_rise_Å": 3.14, "kinetic_energy_along_the_normal_eV": 0.22, "binding_that_remains_eV": 0.25, "spare_eV": -0.11, "gained_by_changes_of_spin_state_eV": 0.02, "drift_of_the_total_energy_%_of_the_kick": 1.3}, {"kick_eV": 6.866, "outcome": "F leaves", "after_fs": 73, "steps_calculated": 38, "highest_rise_Å": 3.12, "kinetic_energy_along_the_normal_eV": 0.61, "binding_that_remains_eV": 0.21, "spare_eV": 0.32, "gained_by_changes_of_spin_state_eV": 0.02, "drift_of_the_total_energy_%_of_the_kick": 1.3}, {"kick_eV": 9.17, "outcome": "F leaves", "after_fs": 44, "steps_calculated": 36, "highest_rise_Å": 3.03, "kinetic_energy_along_the_normal_eV": 2.98, "binding_that_remains_eV": 0.29, "spare_eV": 2.62, "gained_by_changes_of_spin_state_eV": 0.03, "drift_of_the_total_energy_%_of_the_kick": 0.7}], "the_slowest_flight_that_left": {"about": "In r²SCAN, after the kick of 6.866 eV. The rise, the kinetic energy and the pull are along the normal, for the centre of mass of the kicked atoms with any ligands that hung on them, less any that have broken away. Their moment is that within the PAW spheres, which hold only part of it.", "columns": ["fs", "rise_Å", "kinetic_energy_eV", "the_cell's_potential_energy_eV", "pull_back_eV_per_Å", "moment_μB"], "rows": [[6.65, 0.54, 5.62, 1.26, 3.63, 0.0], [14.44, 1.07, 3.64, 3.19, 3.49, 0.0], [22.54, 1.51, 2.29, 4.51, 2.66, 0.0], [35.24, 2.03, 1.28, 5.51, 1.31, 0.47], [51.75, 2.56, 0.82, 5.95, 0.56, 0.62], [69.75, 3.04, 0.63, 6.22, 0.25, 0.69]], "hardest_pull_eV_per_Å": 3.84, "at_a_rise_of_Å": 0.8, "as_F_comes_clear": {"angle_from_the_normal_deg": 6, "kinetic_energy_of_its_sideways_motion_eV": 0.01, "kinetic_energy_of_the_slab_eV": 0.09, "largest_move_of_an_atom_of_the_slab_Å": 0.2}}, "least_energy_of_a_particle_that_could_give_the_kick": {"about": "By the kinematics of one elastic head-on collision, from the r²SCAN threshold. They hold only for one direct hit from behind the atom, as by an electron that has crossed a thin foil, and aren't thresholds for a plasma's ions.", "an_ion_eV": {"He": 11.5, "Ne": 6.61, "Ar": 7.55, "Kr": 11.0, "Xe": 14.9}, "an_electron_keV": 54.3}, "tests_of_the_method": {"The frozen removal energy in r²SCAN on a shifted 2×2 mesh": {"eV": 6.39, "difference_eV": 0.05, "difference_%": 0.8}}, "structure": {"about": "In Å, with atoms counted from 0.", "cell": [[11.595, 0.0, 0.0], [-2.913, 11.854, 0.0], [0.0, 0.0, 24.6]], "symbols": ["F", "F", "F", "F", "F", "F", "F", "F", "Ga", "Ga", "Ga", "Ga", "F", "F", "F", "F", "Ga", "Ga", "Ga", "Ga", "O", "O", "O", "O", "F", "F", "F", "F", "O", "O", "O", "O", "O", "O", "O", "O", "Ga", "Ga", "Ga", "Ga", "Ga", "Ga", "Ga", "Ga", "O", "O", "O", "O", "O", "O", "Ga", "Ga", "O", "O", "O", "O", "Ga", "Ga", "Ga", "Ga", "O", "O", "O", "Ga", "Ga", "O", "O", "O", "O", "Ga", "Ga", "Ga", "Ga", "O", "O", "O", "O", "Ga", "Ga", "F", "F", "Ga", "Ga", "O", "O", "Ga", "Ga", "O", "O", "O", "O", "Ga", "Ga", "Ga", "Ga", "O", "O", "O", "Ga", "Ga", "O", "O", "O", "O", "Ga", "Ga", "Ga", "Ga", "O", "O", "O", "O", "O", "Ga", "Ga", "Ga", "Ga", "O", "O", "O", "O", "F", "F", "O", "F", "F", "F", "F", "F", "F", "F", "F", "F", "F", "F", "F"], "positions": [[8.244, 10.016, 2.0], [0.421, 1.846, 2.002], [6.208, 1.847, 2.006], [2.45, 10.017, 2.001], [1.438, 5.93, 2.186], [7.235, 5.93, 2.186], [10.134, 5.93, 2.371], [4.337, 5.929, 2.371], [0.072, 5.023, 3.224], [8.6, 6.838, 3.224], [2.802, 6.839, 3.224], [5.868, 5.022, 3.224], [7.126, 11.844, 3.573], [1.545, 0.019, 3.572], [7.342, 0.02, 3.572], [1.327, 11.842, 3.574], [7.489, 9.884, 3.566], [1.18, 1.976, 3.566], [6.975, 1.976, 3.567], [1.692, 9.885, 3.566], [7.253, 3.825, 3.608], [1.418, 8.035, 3.608], [7.216, 8.034, 3.609], [1.456, 3.826, 3.609], [10.237, 3.793, 3.646], [-1.565, 8.067, 3.646], [4.232, 8.066, 3.645], [4.438, 3.794, 3.647], [0.161, 9.838, 4.921], [5.959, 9.839, 4.92], [8.508, 2.022, 4.923], [2.711, 2.022, 4.922], [0.003, 5.939, 4.832], [8.669, 5.922, 4.832], [5.8, 5.938, 4.832], [2.871, 5.923, 4.832], [-0.009, 7.841, 4.893], [8.68, 4.019, 4.893], [5.79, 7.84, 4.894], [2.882, 4.02, 4.894], [-1.396, 10.79, 5.053], [10.066, 1.071, 5.054], [4.402, 10.79, 5.053], [4.268, 1.071, 5.055], [8.567, 10.038, 5.085], [0.104, 1.822, 5.086], [5.9, 1.823, 5.087], [2.77, 10.037, 5.085], [-1.284, 7.899, 6.393], [9.956, 3.969, 6.386], [-0.033, 4.853, 6.335], [8.695, 7.009, 6.336], [-1.368, 11.777, 6.615], [10.062, 0.063, 6.605], [1.333, 8.006, 6.491], [7.336, 3.865, 6.479], [1.35, 1.843, 6.538], [7.344, 9.995, 6.574], [5.687, 7.768, 8.023], [3.004, 4.084, 7.931], [8.573, 2.083, 7.972], [0.124, 9.753, 8.054], [2.832, 5.993, 7.915], [4.342, 1.079, 8.17], [4.342, 10.813, 8.142], [5.929, 1.969, 8.044], [2.756, 9.907, 7.999], [4.354, 7.909, 9.489], [4.259, 4.006, 9.422], [5.846, 4.939, 9.543], [2.859, 6.887, 9.513], [7.187, 2.024, 9.479], [1.603, 9.828, 9.49], [7.232, 0.067, 9.639], [1.39, 11.797, 9.676], [7.426, 3.947, 9.538], [1.285, 7.904, 9.636], [4.472, 8.916, 11.103], [3.26, 3.783, 10.985], [5.796, 5.848, 11.043], [2.776, 5.76, 10.947], [5.832, -0.061, 11.112], [5.816, 11.975, 11.094], [-7.053, 7.87, 6.427], [4.151, 3.983, 6.391], [-5.836, 4.876, 6.363], [2.926, 7.012, 6.349], [-7.181, 11.813, 6.584], [4.256, 0.064, 6.606], [-4.46, 8.015, 6.467], [1.539, 3.849, 6.478], [-4.454, 1.87, 6.541], [1.528, 10.009, 6.534], [-0.137, 7.774, 7.918], [-2.806, 4.091, 7.921], [2.779, 2.074, 7.976], [-5.71, 9.792, 8.007], [-2.914, 5.993, 7.897], [-1.458, 1.078, 8.169], [-1.461, 10.76, 8.179], [0.15, 1.941, 8.047], [-3.069, 9.92, 8.092], [-1.33, 7.82, 9.488], [-1.546, 3.966, 9.406], [0.03, 4.842, 9.43], [-2.974, 6.985, 9.457], [1.401, 2.031, 9.472], [-4.392, 9.8, 9.549], [1.473, 0.012, 9.698], [-4.329, 11.831, 9.683], [1.617, 3.942, 9.488], [-4.502, 7.928, 9.399], [-5.717, 10.063, 10.901], [-0.171, 7.842, 10.939], [-2.637, 3.784, 10.937], [0.026, -0.03, 11.078], [0.011, 12.032, 11.074], [0.041, 5.875, 7.904], [2.722, 2.004, 10.826], [5.819, 5.863, 7.938], [5.597, 13.823, 10.833], [-1.428, 11.75, 12.277], [-1.912, 3.994, 12.508], [2.89, 9.937, 10.872], [0.038, 1.881, 10.858], [0.034, 5.896, 10.94], [-0.387, 7.965, 12.648], [4.338, 0.034, 12.296], [3.832, 3.931, 12.62], [4.342, 11.861, 12.336], [5.774, 1.844, 10.85], [7.306, 11.964, 12.309], [0.098, 9.905, 10.839], [-2.965, 9.932, 10.888], [-2.892, 5.844, 10.884], [4.192, 7.907, 12.493]], "held_atoms": [0, 1, 2, 3, 4, 5, 6, 7, 8, 9, 10, 11, 12, 13, 14, 15, 16, 17, 18, 19, 20, 21, 22, 23, 24, 25, 26, 27, 28, 29, 30, 31, 32, 33, 34, 35, 36, 37, 38, 39, 40, 41, 42, 43, 44, 45, 46, 47], "kicked_atoms": [129], "direction_of_the_kick": [0, 0, 1], "moves_of_over_0.2_Å_by_the_end_of_the_trial_at_6.866_eV": {"Ga 81": [0.05, 0.0, 0.19], "F 129": [-0.14, -0.06, 3.12]}}, "run_times": ["r²SCAN relaxation in VASP (136 atoms): 2,254 s on 32 vCPUs (AMD EPYC).", "single point in VASP (r²SCAN), 7 runs (135 to 136 atoms): 112 to 1,117 s each on 32 vCPUs (AMD EPYC, Intel Xeon).", "single points of a free atom or molecule in VASP, in several spin states (r²SCAN) (1 atoms): 45 s on 16 vCPUs (AMD EPYC).", "a leg of a r²SCAN trajectory in VASP, 8 runs (136 atoms): 1,137 to 6,373 s each on 32 vCPUs (AMD EPYC, Intel Xeon).", "single points in VASP (r²SCAN, r²SCAN+rVV10, PBEsol, RPBE), 2 runs (135 to 136 atoms): 411 to 914 s each on 32 vCPUs (AMD EPYC).", "single points of a free atom or molecule in VASP, in several spin states (r²SCAN, r²SCAN+rVV10, PBEsol, RPBE) (1 atoms): 59 s on 16 vCPUs (AMD EPYC).", "r²SCAN single point in VASP, with Bader's charges by critic2 (136 atoms): 145 s on 32 vCPUs (AMD EPYC).", "single points in VASP (r²SCAN, HSE06), 2 runs (135 to 136 atoms): 1,221 to 2,545 s each on 32 vCPUs (AMD EPYC, Intel Xeon).", "single points of a free atom or molecule in VASP, in several spin states (r²SCAN, HSE06) (1 atoms): 47 s on 16 vCPUs (AMD EPYC)."]}